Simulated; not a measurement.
{"formula": "Rb3Ti3O(PO4)3(P2O7)", "space_group": "Pca2_1", "property": "a calculation that gave no result", "of": "each d shell's own U and V, and the gap and moments with them", "method": {"name": "linear response for U and V in r²SCAN, starting from the crystal as relaxed in r²SCAN", "program": "dft", "settings": {"element": "Ti"}, "in_general": "U, the repulsion within a d shell, and V, that with the ligands' p shells, come from their occupations' response to shifted levels, self-consistently in r²SCAN, on the ground state's structure and magnetic order. A U belongs to its functional and orbitals, here the 2+ ions'. Gaps missed measured ones by 0.4 eV on average in chlorides, bromides and chalcogenides, and 1 in oxides. MnF₂'s is over 3 eV too narrow. The DFT code calculates the states, their responses and each U and V. Our own scripts take means, gaps and orbitals' shares from its outputs, and the middle of any V that it gives only as a range."}, "notes": ["Its times may leave out other runs that it had begun."], "structure": {"cell": {"a": 18.358, "b": 6.316, "c": 14.847}, "sites": [["Rb", "4a", 0.1486, 0.1321, 0], ["Rb", "4a", 0.1534, 0.1291, 0.5536], ["Rb", "4a", 0.176, 0.1513, 0.2785], ["Ti", "4a", 0.0444, 0.7439, 0.1528], ["Ti", "4a", 0.0514, 0.7441, 0.3897], ["Ti", "4a", 0.1476, 0.7524, 0.7811], ["P", "4a", 0.0025, 0.2457, 0.4204], ["P", "4a", 0.0101, 0.755, 0.6236], ["P", "4a", 0.1024, 0.2547, 0.7775], ["P", "4a", 0.2225, 0.641, 0.1284], ["P", "4a", 0.2269, 0.6437, 0.4373], ["O", "4a", 0.0164, 0.7587, 0.0198], ["O", "4a", 0.0285, 0.759, 0.5236], ["O", "4a", 0.0358, 0.4407, 0.1469], ["O", "4a", 0.0393, 0.0562, 0.1481], ["O", "4a", 0.0487, 0.4408, 0.3974], ["O", "4a", 0.0509, 0.0558, 0.3958], ["O", "4a", 0.0537, 0.2527, 0.8612], ["O", "4a", 0.0593, 0.2512, 0.6895], ["O", "4a", 0.067, 0.7594, 0.8627], ["O", "4a", 0.0705, 0.7481, 0.2696], ["O", "4a", 0.0818, 0.762, 0.6781], ["O", "4a", 0.1477, 0.7469, 0.117], ["O", "4a", 0.1509, 0.4527, 0.7795], ["O", "4a", 0.1546, 0.0645, 0.7805], ["O", "4a", 0.1556, 0.755, 0.4124], ["O", "4a", 0.2112, 0.7593, 0.8881], ["O", "4a", 0.2219, 0.4058, 0.1316], ["O", "4a", 0.2277, 0.4089, 0.4316], ["O", "4a", 0.2341, 0.7237, 0.5405], ["O", "4a", 0.2358, 0.7554, 0.7039]], "relaxed_in": "r²SCAN", "starting_structure": "a measured one from the Crystallography Open Database"}, "notes_on_the_results": {"notes": ["The calculation needed more memory than a run is given here."]}, "run_times": {"this_calculation": ["r²SCAN+U+V self-consistent Hubbard parameters by DFPT with ground states and bands, out of memory (124 atoms, 2 k-points, 2-point q-mesh): 74 min on 60 vCPUs (AMD EPYC)."]}}